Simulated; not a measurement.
{"formula": "MoNiPd", "space_group": "Imm2", "property": "plasma frequency and Fermi velocity", "method": {"name": "r²SCAN", "program": "The DFT code and BoltzTraP2 26.3.1", "known_error": "In our tests on 28 metals, its plasma frequencies missed the measured ones by 13% in the median and were mostly too high, most of all in the magnets Fe and FeSn, at 1.7 and 2.6 times the measured."}, "notes": ["BoltzTraP2 interpolated the bands from 711 irreducible k-points. The sums over the Fermi surface are at 300 K, without spin–orbit coupling. The plasma frequency is Drude's, unscreened. All electrons are taken to have one mean free path λ, which isn't calculated. Correlations that make electrons heavier are left out."], "structure": {"cell": {"a": 2.684, "b": 3.753, "c": 8.031}, "sites": [["Mo", "2a", 0, 0, 0], ["Ni", "2a", 0, 0, 0.3442], ["Pd", "2a", 0, 0, 0.6764]], "relaxed_in": "r²SCAN", "starting_structure": "a calculated one from the Open Quantum Materials Database"}, "values": {"plasma_frequency_eV": 5.35, "rms_fermi_velocity_1e5_m_per_s": 4.71, "resistivity_times_mean_free_path_1e-16_ohm_m2": 8.89, "lowest_plasma_frequency_eV": 4.3, "highest_plasma_frequency_eV": 6.74, "resistivity_times_mean_free_path_along_best_axis_1e-16_ohm_m2": 6.04, "resistivity_times_mean_free_path_along_worst_axis_1e-16_ohm_m2": 13.4}, "ground_state": {"method": "r²SCAN", "program": "dft", "energy_above_hull_meV_per_atom": 48, "magnetic_order": "none"}, "notes_on_the_results": {"notes": ["The plasma frequency is 6.74 eV along a, 4.68 along b and 4.30 along c, with a root mean square of 5.35. On their own k-mesh, these sums have 0.67 states per eV and atom at the Fermi level.", "The resistivity times λ is 6.04 × 10⁻¹⁶ Ω m² along a, 10.3 along b and 13.4 along c, with a harmonic mean of 8.89."]}, "run_times": {"this_property": ["r²SCAN single point with band energies, 3 runs (3 atoms, 1,125 k-points): from 15 s (bands at 290 k-points) to 20 s (bands at 711 k-points) on 4 vCPUs (AMD EPYC), summing to 50 s.", "BoltzTraP2, band interpolation and Boltzmann transport, 2 runs (3 atoms, 5 bands): 8 s (290 irreducible k-points) and 13 s (711 irreducible k-points) on 4 vCPUs (AMD EPYC).", "Together these used 4.7 vCPU-minutes."]}}